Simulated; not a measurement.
{"formula": "K2AgPaSe4", "space_group": "P2/m", "property": "band gap", "method": {"name": "HSE06, without phonons or spin–orbit coupling, but for the values that name the coupling", "program": "dft", "known_error": "In our three tests on gaps that end in an empty f level, HSE06 without spin–orbit coupling lay 0 to 1.1 eV above the measured optical gap."}, "notes": ["The change that spin–orbit coupling makes to the gap is from HSE06 made self-consistent with it.", "Coordinates of k are in the reciprocal axes of the conventional cell.", "The remaining notes are on the crystal's structure and ground state.", "Few compounds of Pa have been made, so a missing competing phase is likelier than usual."], "structure": {"cell": {"a": 6.939, "b": 4.27, "c": 7.936, "beta": 108.35}, "sites": [["K", "1a", 0, 0, 0], ["K", "1e", 0.5, 0.5, 0], ["Ag", "1f", 0, 0.5, 0.5], ["Pa", "1g", 0.5, 0, 0.5], ["Se", "2m", 0.2523, 0, 0.704], ["Se", "2n", 0.2746, 0.5, 0.2925]], "relaxed_in": "r²SCAN+rVV10", "starting_structure": "a calculated one from the Alexandria database"}, "values": {"band_gap_eV": 1.57, "gap_type": "indirect", "valence_top_at": "zone-boundary point k = (0, 0, 0.5)", "conduction_bottom_at": "zone-boundary point k = (0.5, 0.5, −0.5)", "least_direct_gap_eV": 1.64, "least_direct_gap_at": "zone-boundary point k = (0.5, 0.5, 0)", "band_gap_with_spin_orbit_eV": 1.37, "least_direct_gap_with_spin_orbit_eV": 1.42}, "ground_state": {"method": "r²SCAN+rVV10", "program": "dft", "energy_above_hull_meV_per_atom": 40, "band_gap_eV": 0.72, "band_gap_with_spin_orbit_eV": 0.5, "magnetic_order": "none"}, "notes_on_the_results": {"notes": ["The coupling changes the ground state's gap by at most a third, and on average narrows its direct gaps by under a third of the least one, so the bands are taken not to be inverted by it."]}, "run_times": {"this_property": ["HSE06 single point with band energies, 2 runs (8 atoms): 2.3 min (45 k-points, bands at 9 k-points) and 2.5 min (72 k-points, bands at 6 k-points) on 16 vCPUs (Intel Xeon).", "HSE06+SOC single point with band energies (8 atoms, 45 k-points, bands at 3 k-points): 8.7 min on 16 vCPUs (Intel Xeon).", "Together these used 3.6 vCPU-hours."]}}